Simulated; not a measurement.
{"formula": "Ce3Th2O9", "space_group": "Cm", "property": "relaxed structure and formation energy", "method": {"name": "r²SCAN+U (U = 1 eV on Ce)", "program": "dft", "known_error": "On oxides and halides of Ce and uranium in our tests, it missed measured formation enthalpies by 0.04 eV per atom on average."}, "notes": ["A learned potential took the relaxation's first steps, and DFT finished it. No distortion of lower symmetry was looked for, except any that an order of spins or orbitals brings, so the crystal may be unstable against one.", "The values with spin–orbit coupling rest on a further run, with no atom moved and the spins started along c. All the others leave it out.", "The hull is built from a list of measured and predicted phases of these elements, in the same method. Most of those were relaxed by a learned potential and then loosely by DFT, which in a few left the potential's cell as it was.", "The energies of the metals with a U, and of O₂, F₂ and Cl₂, each have a shift that is fitted to measured formation enthalpies.", "The states at the Fermi level are averaged over about 0.1 eV.", "A label such as Ce1 counts that element's sites, in the structure's order.", "The formation energy is relative to Ce's fitted energy, fcc Th and O₂'s fitted energy.", "The relaxed crystal is itself among the listed phases, one from the Materials Project.", "Thorium has no stable isotope, so this crystal is radioactive.", "The electrons with a U may settle in several states, and this is the lowest that a search found in this cell. The moment on Ce is the spin alone, without the orbital moment, which opposes the spin and is usually larger.", "The formation energy isn't corrected for spin–orbit coupling.", "r²SCAN+U can choose the wrong magnetic order, or give one to a crystal that really has none."], "caution": "Some of these results are doubtful; see the notes after them.", "structure": {"cell": {"a": 13.145, "b": 3.923, "c": 9.675, "beta": 119.54}, "sites": [["Ce", "2a", 0, 0, 0], ["Ce", "2a", 0.1716, 0, 0.779], ["Ce", "2a", 0.3843, 0, 0.5653], ["Th", "2a", 0.5953, 0, 0.3941], ["Th", "2a", 0.7941, 0, 0.1774], ["O", "2a", 0.0002, 0, 0.2475], ["O", "2a", 0.1925, 0, 0.0347], ["O", "2a", 0.2015, 0, 0.5549], ["O", "2a", 0.3916, 0, 0.3263], ["O", "2a", 0.5792, 0, 0.1153], ["O", "2a", 0.5808, 0, 0.6307], ["O", "2a", 0.7827, 0, 0.4146], ["O", "2a", 0.8029, 0, 0.9275], ["O", "2a", 0.9717, 0, 0.7439]], "relaxed_in": "r²SCAN+U (U = 1 eV on Ce)", "before_relaxation": {"source": "a calculated one from the Alexandria database", "space_group": "Cm", "cell": {"a": 13.143, "b": 3.925, "c": 9.677, "beta": 119.56}, "sites": [["Ce", "2a", 0, 0, 0], ["Ce", "2a", 0.1747, 0, 0.7829], ["Ce", "2a", 0.3876, 0, 0.5711], ["Th", "2a", 0.5969, 0, 0.396], ["Th", "2a", 0.7952, 0, 0.181], ["O", "2a", 0.0013, 0, 0.2506], ["O", "2a", 0.195, 0, 0.036], ["O", "2a", 0.2042, 0, 0.5595], ["O", "2a", 0.393, 0, 0.3315], ["O", "2a", 0.5832, 0, 0.1214], ["O", "2a", 0.5835, 0, 0.635], ["O", "2a", 0.7862, 0, 0.4216], ["O", "2a", 0.803, 0, 0.9291], ["O", "2a", 0.9764, 0, 0.7455]]}}, "values": {"formation_energy_eV_per_atom": -4.0, "energy_above_hull_meV_per_atom": 19, "band_gap_eV": 0.0, "states_at_fermi_level_per_eV_per_atom": 0.73, "unenhanced_sommerfeld_coefficient_mJ_per_K2_per_mol_of_atoms": 1.72, "density_g_per_cm3": 7.87, "volume_Å3_per_atom": 15.5, "magnetic_order": "ferromagnetic", "kind_of_order_is_decided_in_this_method": false, "net_moment_μB_per_formula_unit": 2.0, "band_gap_with_spin_orbit_eV": 0.0, "states_at_fermi_level_with_spin_orbit_per_eV_per_atom": 0.73, "dimensions_of_bonding": 3, "is_polar": true, "nearest_neighbours_Å": {"Ce–O": 2.24, "Th–O": 2.37}, "neighbours": {"Ce1": "6 O at 2.24 to 2.39 Å", "Ce2": "7 O at 2.35 to 2.54 Å", "Ce3": "7 O at 2.34 to 2.49 Å", "Th1 and Th2": "8 O at 2.37 to 2.60 Å [ThO₈ cube]", "O1 and O4": "3 Th at 2.38 to 2.45 Å and 1 Ce at 2.36 to 2.39 Å", "O2, O3, O5 and O7": "2 Ce at 2.24 to 2.42 Å and 2 Th at 2.37 to 2.60 Å", "O6": "3 Ce (1 at 2.34 and 2 at 2.38 Å) and 1 Th at 2.39 Å", "O8": "3 Ce (1 at 2.33 and 2 at 2.54 Å) and 1 Th at 2.48 Å", "O9": "4 Ce (1 at 2.32, 1 at 2.48 and 2 at 2.49 Å)"}, "shortest_distances_of_other_pairs_Å": {"Ce–Ce": 3.8, "Ce–Th": 3.85, "Th–Th": 3.92}, "lowest_mixture_of_other_formulas": [{"formula": "Ce7O12", "space_group": "R-3", "share_of_atoms": 0.452, "formation_energy_eV_per_atom": -3.819, "structure_is_from": "the Materials Project"}, {"formula": "ThO2", "space_group": "Fm-3m", "share_of_atoms": 0.429, "formation_energy_eV_per_atom": -4.293, "structure_is_from": "the Materials Project"}, {"formula": "Ce2O3", "space_group": "Ia-3", "share_of_atoms": 0.119, "formation_energy_eV_per_atom": -3.795, "structure_is_from": "the Materials Project"}], "energy_above_that_mixture_meV_per_atom": 19}, "notes_on_the_results": {"notes": ["One compound that might be among its lowest competing phases, Ce₁₆O₂₇ (from the Materials Project, space group P1, with 86 atoms in its primitive cell), went uncalculated, so the energy above the hull may be too low.", "Through its 6 O, Ce1 shares edges with 1 Ce and 5 Th, and corners with 6 Ce (Ce–O–Ce 121 to 122°). Through its 7 O, Ce2 shares edges with 5 Ce and 4 Th, and corners with 3 Ce. Through its 7 O, Ce3 shares edges with 4 Ce and 5 Th, and corners with 3 Ce. Through its 8 O, each Th shares edges with 7 Ce and 5 Th.", "Learned potentials relaxed some other structures of this formula and put them higher, and DFT didn't calculate them, so one may still be lower. The nearest is in space group Imm2, and is estimated to lie about 5 meV per atom higher.", "The magnetic order is undecided, since the lowest states are too close to rank with confidence.", "Occupations of the f shells' natural orbitals, out of 1 for each spin, with U = 1 eV on Ce: Ce1, majority 0.53, 0.08, 0.05, 0.04, 0.03 × 2, 0.01 and minority 0.07, 0.04, 0.03 × 2, 0.02 × 2, 0.01; Ce2, majority 0.76, 0.06, 0.03 × 2, 0.02 × 2, 0.01 and minority 0.05, 0.02 × 4, 0.01 × 2; Ce3, majority 0.68, 0.07, 0.04, 0.03, 0.02 × 3 and minority 0.06, 0.03, 0.02 × 4, 0.01.", "The crystal comes out as a metal with its U, which suits insulators: a U favours moments, and an order of charges or orbitals that would open a gap can be missed."]}, "run_times": {"relaxation_and_ground_state": ["The learned potential PET-MAD, first guess at the structure, which DFT may not use (14 atoms): 11 s on 4 vCPUs (AMD EPYC).", "r²SCAN+U single point, 5 runs (14 atoms): from 2.1 min (30 k-points, spin-polarised, light settings) to 4.9 min (48 k-points, spin-polarised) on 4 vCPUs (Intel Xeon), summing to 17 min.", "r²SCAN+U single point, 31 runs (spin-polarised): from 65 s (14 atoms, 108 k-points, light settings) to 3.4 h (56 atoms, 30 k-points, light settings) on 16 vCPUs, summing to 7.9 h.", "r²SCAN+U search for the lowest filling of the orbitals, 2 runs (14 atoms, 16 k-points, spin-polarised, light settings): 77 s to 2.3 min each on 4 vCPUs (Intel Xeon).", "r²SCAN+U relaxation, 2 runs (14 atoms, 200 k-points, spin-polarised): 7.1 min (4 steps) and 15 min (8 steps) on 16 vCPUs (Intel Xeon).", "r²SCAN+U single point, with its SCF unconverged, 2 runs (spin-polarised, light settings): 5.9 min (28 atoms, 60 k-points) and 21 min (56 atoms, 30 k-points) on 16 vCPUs (Intel Xeon).", "r²SCAN+U single point with band energies, 2 runs (14 atoms, 432 k-points, spin-polarised): 7.0 min (bands at 283 k-points) and 7.0 min (bands at 32 k-points) on 16 vCPUs (Intel Xeon).", "r²SCAN+U single point with density of states (14 atoms, 108 k-points, 864-point k-mesh for the density of states, spin-polarised): 2.7 min on 16 vCPUs (Intel Xeon).", "r²SCAN+U+SOC single point with density of states, 2 runs (14 atoms, 108 k-points, 864-point k-mesh for the density of states): 17 to 28 min each on 32 vCPUs (Intel Xeon).", "Together these used 170 vCPU-hours."]}}